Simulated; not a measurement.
{"material": "amorphous Si₀.₈Zr₀.₂O₁.₄₅N₀.₃₆ on GaN", "family": "amorphous insulators on GaN and silicon carbide", "design": {"channel": "GaN", "host": "Si", "guest": "Zr", "share": 0.2, "nitrogen": 0.2}, "what": "one periodic stack of amorphous Si₀.₈Zr₀.₂O₁.₄₅N₀.₃₆ and GaN(0001), with two interfaces", "formula": "Ga120Zr9H18N138O72Si36", "method": "Quenched from the melt with the learned potential PET-MAD, and partly relaxed in r²SCAN with the channel's inner planes held. The barriers use this stack's line-up, HSE06 edges for the channel, and dielectric-dependent PBE0 edges for the vibrating glass. The channel is two mirrored halves, whose backs are capped with hydrogen and face each other across a gap.", "check_against_measurements": {"summary": "Barriers for holes were compared with 18 photoemission values from three groups, mostly of simple oxides on GaN. A change of insulator within one group's values was 0.63 eV off, against 1.03 eV for predicting no change, but among the metal oxides alone it was hardly better than predicting no change. Barriers for electrons failed the same check (1.6 eV off, no better than no change), and oxynitrides, the interface's own dipole and the other properties are unchecked.", "properties": {"barrier for holes": {"bar": "missed, with an error in a change of 0.63 eV, where 0.5 was allowed and predicting no change gives 1.03", "least_change_taken_as_resolved": "0.65 eV"}}, "failed": {"barrier for electrons": "an error in a change of 1.63 eV, against a bar of 0.50 and 1.60 for predicting no change"}}, "known_limit": "Against 12 measured cases on GaN and SiC, ten of this method's conduction edges were within about 0.8 eV, as often high as low. MgO's was about 3 eV too low, and that of an oxide of Al and Ti 1.5 eV too high. So a change in the barrier for electrons between insulators was no better than predicting none.", "caveats": ["By our own rule, a cell is partly crystallised if its cations' strongest Bragg peak is over half a perfect crystal's. Glassy ones have 0.15 to 0.4 of it, and some lie between.", "The hybrid's gaps of these glasses can miss those of real films by about 2 eV either way. Silica's is 9.9 eV against a measured 8.9 (Afanas'ev and Stesmans, 2000), and MgO's barriers on GaN are 2.3 eV for holes and 0.1 for electrons, against a measured 1.2 and 2.8 (Supardan and colleagues, 2019)."], "against_photoemission": "This very pair wasn't compared. In the check's SiO₂ on GaN, the barrier for holes is within 0.1 eV of the median of 2 series of measurements (whose values span 1.2 eV). Nitrogen moves the valence edge, and this design may miss by another amount.", "quench_ps": 13.8, "partly_crystallised": false, "strongest_bragg_peak_of_the_cations": 0.156, "barriers_ev": {"electrons": 2.419, "holes": 1.203}, "r2scan_gap_at_one_k_point_ev": 1.618, "largest_force_left_ev_angstrom": 0.095, "structure_from_learned_potential": {"lattice_angstrom": [[9.567, 5.524, 0.0], [-9.567, 5.524, 0.0], [0.0, 0.0, 47.474]], "sites_fractional": [["Ga", 0.0024, 0.5045, 0.5905], ["Ga", 0.1653, 0.8334, 0.5895], ["Ga", 0.9959, 0.0023, 0.5955], ["Ga", 0.1661, 0.333, 0.5891], ["Ga", 0.3283, 0.6661, 0.5887], ["Ga", 0.3332, 0.1654, 0.5924], ["Ga", 0.4932, 0.4982, 0.588], ["Ga", 0.6635, 0.8312, 0.5912], ["Ga", 0.4962, 0.9985, 0.5917], ["Ga", 0.6647, 0.3318, 0.5932], ["Ga", 0.8177, 0.6577, 0.5918], ["Ga", 0.8335, 0.1703, 0.5881], ["N", 0.1629, 0.6667, 0.5756], ["N", 0.3314, 0.0006, 0.5771], ["N", 0.1647, 0.1616, 0.5784], ["N", 0.3299, 0.4986, 0.5752], ["N", 0.4984, 0.8343, 0.5781], ["N", 0.5006, 0.3336, 0.5784], ["N", 0.6597, 0.6656, 0.5757], ["N", 0.831, 0.9992, 0.5783], ["N", 0.6639, 0.1674, 0.5776], ["N", 0.83, 0.4967, 0.5787], ["N", 0.9903, 0.8308, 0.5806], ["N", 0.0017, 0.3391, 0.576], ["Ga", 0.1658, 0.6662, 0.5354], ["Ga", 0.3335, 0.0004, 0.5364], ["Ga", 0.1664, 0.165, 0.5371], ["Ga", 0.3328, 0.4997, 0.5351], ["Ga", 0.5004, 0.834, 0.5366], ["Ga", 0.5003, 0.3328, 0.5367], ["Ga", 0.6661, 0.6669, 0.5356], ["Ga", 0.8336, 0.9992, 0.5368], ["Ga", 0.6658, 0.167, 0.5365], ["Ga", 0.8326, 0.4991, 0.5369], ["Ga", 0.9981, 0.8335, 0.5377], ["Ga", 0.0009, 0.335, 0.5356], ["N", 0.0, 0.5, 0.5228], ["N", 0.1667, 0.8333, 0.5228], ["N", 0.0, 0.0, 0.5228], ["N", 0.1667, 0.3333, 0.5228], ["N", 0.3333, 0.6667, 0.5228], ["N", 0.3333, 0.1667, 0.5228], ["N", 0.5, 0.5, 0.5228], ["N", 0.6667, 0.8333, 0.5228], ["N", 0.5, 0.0, 0.5228], ["N", 0.6667, 0.3333, 0.5228], ["N", 0.8333, 0.6667, 0.5228], ["N", 0.8333, 0.1667, 0.5228], ["Ga", 0.0, 0.5, 0.4816], ["Ga", 0.1667, 0.8333, 0.4816], ["Ga", 0.0, 0.0, 0.4816], ["Ga", 0.1667, 0.3333, 0.4816], ["Ga", 0.3333, 0.6667, 0.4816], ["Ga", 0.3333, 0.1667, 0.4816], ["Ga", 0.5, 0.5, 0.4816], ["Ga", 0.6667, 0.8333, 0.4816], ["Ga", 0.5, 0.0, 0.4816], ["Ga", 0.6667, 0.3333, 0.4816], ["Ga", 0.8333, 0.6667, 0.4816], ["Ga", 0.8333, 0.1667, 0.4816], ["N", 0.1667, 0.6667, 0.4681], ["N", 0.3333, 1.0, 0.4681], ["N", 0.1667, 0.1667, 0.4681], ["N", 0.3333, 0.5, 0.4681], ["N", 0.5, 0.8333, 0.4681], ["N", 0.5, 0.3333, 0.4681], ["N", 0.6667, 0.6667, 0.4681], ["N", 0.8333, 1.0, 0.4681], ["N", 0.6667, 0.1667, 0.4681], ["N", 0.8333, 0.5, 0.4681], ["N", 0.0, 0.8333, 0.4681], ["N", 1.0, 0.3333, 0.4681], ["Ga", 0.1667, 0.6667, 0.4269], ["Ga", 0.3333, 1.0, 0.4269], ["Ga", 0.1667, 0.1667, 0.4269], ["Ga", 0.3333, 0.5, 0.4269], ["Ga", 0.5, 0.8333, 0.4269], ["Ga", 0.5, 0.3333, 0.4269], ["Ga", 0.6667, 0.6667, 0.4269], ["Ga", 0.8333, 1.0, 0.4269], ["Ga", 0.6667, 0.1667, 0.4269], ["Ga", 0.8333, 0.5, 0.4269], ["Ga", 0.0, 0.8333, 0.4269], ["Ga", 1.0, 0.3333, 0.4269], ["N", 0.0, 0.5, 0.4134], ["N", 0.1667, 0.8333, 0.4134], ["N", 0.0, 0.0, 0.4134], ["N", 0.1667, 0.3333, 0.4134], ["N", 0.3333, 0.6667, 0.4134], ["N", 0.3333, 0.1667, 0.4134], ["N", 0.5, 0.5, 0.4134], ["N", 0.6667, 0.8333, 0.4134], ["N", 0.5, 0.0, 0.4134], ["N", 0.6667, 0.3333, 0.4134], ["N", 0.8333, 0.6667, 0.4134], ["N", 0.8333, 0.1667, 0.4134], ["Ga", 0.0, 0.5, 0.3722], ["Ga", 0.1667, 0.8333, 0.3722], ["Ga", 0.0, 0.0, 0.3722], ["Ga", 0.1667, 0.3333, 0.3722], ["Ga", 0.3333, 0.6667, 0.3722], ["Ga", 0.3333, 0.1667, 0.3722], ["Ga", 0.5, 0.5, 0.3722], ["Ga", 0.6667, 0.8333, 0.3722], ["Ga", 0.5, 0.0, 0.3722], ["Ga", 0.6667, 0.3333, 0.3722], ["Ga", 0.8333, 0.6667, 0.3722], ["Ga", 0.8333, 0.1667, 0.3722], ["N", 0.1667, 0.6667, 0.3587], ["N", 0.3333, 1.0, 0.3587], ["N", 0.1667, 0.1667, 0.3587], ["N", 0.3333, 0.5, 0.3587], ["N", 0.5, 0.8333, 0.3587], ["N", 0.5, 0.3333, 0.3587], ["N", 0.6667, 0.6667, 0.3587], ["N", 0.8333, 1.0, 0.3587], ["N", 0.6667, 0.1667, 0.3587], ["N", 0.8333, 0.5, 0.3587], ["N", 0.0, 0.8333, 0.3587], ["N", 1.0, 0.3333, 0.3587], ["H", 0.3333, 1.0, 0.3372], ["H", 0.1667, 0.1667, 0.3372], ["H", 0.3333, 0.5, 0.3372], ["H", 0.5, 0.8333, 0.3372], ["H", 0.6667, 0.6667, 0.3372], ["H", 0.6667, 0.1667, 0.3372], ["H", 0.8333, 0.5, 0.3372], ["H", 0.0, 0.8333, 0.3372], ["H", 1.0, 0.3333, 0.3372], ["Ga", 0.0012, 0.5092, 0.9987], ["Ga", 0.1669, 0.8372, 0.9987], ["Ga", 0.0015, 0.001, 0.9984], ["Ga", 0.1648, 0.3351, 0.9934], ["Ga", 0.3325, 0.673, 0.9995], ["Ga", 0.3377, 0.1735, 0.0057], ["Ga", 0.509, 0.5105, 0.9974], ["Ga", 0.668, 0.8382, 0.0034], ["Ga", 0.5077, 0.0036, 0.0006], ["Ga", 0.6674, 0.3386, 0.0025], ["Ga", 0.836, 0.6733, 0.0029], ["Ga", 0.8358, 0.1719, 0.0055], ["N", 0.1666, 0.6729, 0.0138], ["N", 0.3372, 0.0042, 0.0124], ["N", 0.1683, 0.1726, 0.0119], ["N", 0.3338, 0.5018, 0.0096], ["N", 0.4988, 0.8353, 0.0147], ["N", 0.5, 0.3424, 0.0145], ["N", 0.6679, 0.6708, 0.015], ["N", 0.8413, 0.0078, 0.0144], ["N", 0.6709, 0.1721, 0.0157], ["N", 0.8343, 0.5039, 0.0143], ["N", 0.0041, 0.8396, 0.0143], ["N", 0.0047, 0.3408, 0.0122], ["Ga", 0.1667, 0.6676, 0.0544], ["Ga", 0.3334, 0.9988, 0.0548], ["Ga", 0.1651, 0.168, 0.0542], ["Ga", 0.3334, 0.4998, 0.0526], ["Ga", 0.499, 0.8329, 0.0552], ["Ga", 0.5009, 0.3362, 0.0556], ["Ga", 0.6662, 0.6661, 0.0554], ["Ga", 0.8349, 0.0003, 0.0555], ["Ga", 0.6666, 0.167, 0.0561], ["Ga", 0.8344, 0.5006, 0.055], ["Ga", 0.0012, 0.8345, 0.0549], ["Ga", 0.0028, 0.3362, 0.0542], ["N", 0.0, 0.5, 0.0682], ["N", 0.1667, 0.8333, 0.0682], ["N", 0.0, 0.0, 0.0682], ["N", 0.1667, 0.3333, 0.0682], ["N", 0.3333, 0.6667, 0.0682], ["N", 0.3333, 0.1667, 0.0682], ["N", 0.5, 0.5, 0.0682], ["N", 0.6667, 0.8333, 0.0682], ["N", 0.5, 0.0, 0.0682], ["N", 0.6667, 0.3333, 0.0682], ["N", 0.8333, 0.6667, 0.0682], ["N", 0.8333, 0.1667, 0.0682], ["Ga", 0.0, 0.5, 0.1094], ["Ga", 0.1667, 0.8333, 0.1094], ["Ga", 0.0, 0.0, 0.1094], ["Ga", 0.1667, 0.3333, 0.1094], ["Ga", 0.3333, 0.6667, 0.1094], ["Ga", 0.3333, 0.1667, 0.1094], ["Ga", 0.5, 0.5, 0.1094], ["Ga", 0.6667, 0.8333, 0.1094], ["Ga", 0.5, 0.0, 0.1094], ["Ga", 0.6667, 0.3333, 0.1094], ["Ga", 0.8333, 0.6667, 0.1094], ["Ga", 0.8333, 0.1667, 0.1094], ["N", 0.1667, 0.6667, 0.1229], ["N", 0.3333, 1.0, 0.1229], ["N", 0.1667, 0.1667, 0.1229], ["N", 0.3333, 0.5, 0.1229], ["N", 0.5, 0.8333, 0.1229], ["N", 0.5, 0.3333, 0.1229], ["N", 0.6667, 0.6667, 0.1229], ["N", 0.8333, 1.0, 0.1229], ["N", 0.6667, 0.1667, 0.1229], ["N", 0.8333, 0.5, 0.1229], ["N", 0.0, 0.8333, 0.1229], ["N", 1.0, 0.3333, 0.1229], ["Ga", 0.1667, 0.6667, 0.1641], ["Ga", 0.3333, 1.0, 0.1641], ["Ga", 0.1667, 0.1667, 0.1641], ["Ga", 0.3333, 0.5, 0.1641], ["Ga", 0.5, 0.8333, 0.1641], ["Ga", 0.5, 0.3333, 0.1641], ["Ga", 0.6667, 0.6667, 0.1641], ["Ga", 0.8333, 1.0, 0.1641], ["Ga", 0.6667, 0.1667, 0.1641], ["Ga", 0.8333, 0.5, 0.1641], ["Ga", 0.0, 0.8333, 0.1641], ["Ga", 1.0, 0.3333, 0.1641], ["N", 0.0, 0.5, 0.1776], ["N", 0.1667, 0.8333, 0.1776], ["N", 0.0, 0.0, 0.1776], ["N", 0.1667, 0.3333, 0.1776], ["N", 0.3333, 0.6667, 0.1776], ["N", 0.3333, 0.1667, 0.1776], ["N", 0.5, 0.5, 0.1776], ["N", 0.6667, 0.8333, 0.1776], ["N", 0.5, 0.0, 0.1776], ["N", 0.6667, 0.3333, 0.1776], ["N", 0.8333, 0.6667, 0.1776], ["N", 0.8333, 0.1667, 0.1776], ["Ga", 0.0, 0.5, 0.2188], ["Ga", 0.1667, 0.8333, 0.2188], ["Ga", 0.0, 0.0, 0.2188], ["Ga", 0.1667, 0.3333, 0.2188], ["Ga", 0.3333, 0.6667, 0.2188], ["Ga", 0.3333, 0.1667, 0.2188], ["Ga", 0.5, 0.5, 0.2188], ["Ga", 0.6667, 0.8333, 0.2188], ["Ga", 0.5, 0.0, 0.2188], ["Ga", 0.6667, 0.3333, 0.2188], ["Ga", 0.8333, 0.6667, 0.2188], ["Ga", 0.8333, 0.1667, 0.2188], ["N", 0.1667, 0.6667, 0.2323], ["N", 0.3333, 1.0, 0.2323], ["N", 0.1667, 0.1667, 0.2323], ["N", 0.3333, 0.5, 0.2323], ["N", 0.5, 0.8333, 0.2323], ["N", 0.5, 0.3333, 0.2323], ["N", 0.6667, 0.6667, 0.2323], ["N", 0.8333, 1.0, 0.2323], ["N", 0.6667, 0.1667, 0.2323], ["N", 0.8333, 0.5, 0.2323], ["N", 0.0, 0.8333, 0.2323], ["N", 1.0, 0.3333, 0.2323], ["H", 0.3333, 1.0, 0.2538], ["H", 0.1667, 0.1667, 0.2538], ["H", 0.3333, 0.5, 0.2538], ["H", 0.5, 0.8333, 0.2538], ["H", 0.6667, 0.6667, 0.2538], ["H", 0.6667, 0.1667, 0.2538], ["H", 0.8333, 0.5, 0.2538], ["H", 0.0, 0.8333, 0.2538], ["H", 1.0, 0.3333, 0.2538], ["O", 0.7235, 0.1676, 0.6818], ["N", 0.2073, 0.822, 0.8644], ["Si", 0.2761, 0.493, 0.8877], ["Si", 0.8201, 0.2789, 0.855], ["O", 0.7997, 0.2433, 0.9449], ["O", 0.1626, 0.675, 0.6742], ["O", 0.608, 0.6286, 0.6736], ["O", 0.6593, 0.2912, 0.6348], ["Si", 0.1135, 0.3972, 0.831], ["O", 0.242, 0.928, 0.7757], ["O", 0.3933, 0.5555, 0.7593], ["Zr", 0.9726, 0.6602, 0.9325], ["O", 0.9053, 0.621, 0.8531], ["O", 0.8152, 0.6987, 0.7064], ["O", 0.8652, 0.4636, 0.6899], ["N", 0.2881, 0.2051, 0.7114], ["O", 0.645, 0.8657, 0.8286], ["N", 0.9749, 0.2541, 0.6731], ["O", 0.458, 0.0516, 0.8043], ["O", 0.4331, 0.7819, 0.6859], ["Si", 0.7476, 0.4984, 0.8453], ["O", 0.5579, 0.0316, 0.9641], ["Si", 0.2738, 0.6409, 0.6902], ["O", 0.5315, 0.1572, 0.9219], ["Si", 0.3089, 0.0778, 0.6963], ["O", 0.562, 0.9862, 0.7197], ["O", 0.381, 0.1775, 0.63], ["O", 0.9923, 0.5316, 0.6316], ["O", 0.3412, 0.8408, 0.9134], ["O", 0.6618, 0.7901, 0.6292], ["O", 0.6958, 0.8666, 0.967], ["O", 0.5084, 0.7528, 0.9252], ["Zr", 0.9727, 0.9096, 0.6689], ["Si", 0.4783, 0.425, 0.8735], ["O", 0.8618, 0.2346, 0.8871], ["O", 0.15, 0.8567, 0.9598], ["O", 0.3422, 0.0467, 0.8875], ["O", 0.1365, 0.0488, 0.8625], ["N", 0.0673, 0.8699, 0.9102], ["O", 0.7252, 0.3512, 0.8593], ["O", 0.1159, 0.2475, 0.8347], ["O", 0.5055, 0.0203, 0.63], ["N", 0.6567, 0.6977, 0.7807], ["N", 0.4685, 0.1298, 0.6805], ["Si", 0.7058, 0.6164, 0.9423], ["Si", 0.3369, 0.0809, 0.7921], ["N", 0.177, 0.4562, 0.7965], ["O", 0.317, 0.7148, 0.9632], ["Si", 0.6464, 0.6336, 0.7064], ["O", 0.844, 0.6868, 0.9643], ["O", 0.6323, 0.5202, 0.862], ["Si", 0.1505, 0.2268, 0.9271], ["O", 0.9863, 0.0669, 0.7029], ["Zr", 0.8558, 0.3501, 0.6574], ["Si", 0.1709, 0.912, 0.7449], ["Si", 0.574, 0.7576, 0.8042], ["O", 0.652, 0.2408, 0.7287], ["Si", 0.499, 0.1505, 0.6433], ["Zr", 0.9961, 0.3878, 0.9338], ["O", 0.5536, 0.4856, 0.7227], ["Si", 0.1231, 0.1392, 0.7242], ["O", 0.2443, 0.1115, 0.8133], ["Si", 0.7181, 0.5839, 0.7849], ["O", 0.9163, 0.4122, 0.7491], ["O", 0.0942, 0.0059, 0.7444], ["O", 0.5094, 0.928, 0.8679], ["N", 0.9915, 0.0395, 0.6361], ["Si", 0.2163, 0.1827, 0.8409], ["Si", 0.4029, 0.1768, 0.9124], ["Zr", 0.0648, 0.5965, 0.8634], ["Si", 0.8505, 0.0858, 0.8981], ["O", 0.562, 0.5361, 0.9599], ["O", 0.292, 0.5182, 0.674], ["Si", 0.6204, 0.6358, 0.6398], ["N", 0.9614, 0.3937, 0.8372], ["O", 0.7199, 0.1282, 0.8399], ["Si", 0.5813, 0.8634, 0.7018], ["Si", 0.0845, 0.6932, 0.6471], ["N", 0.5985, 0.7461, 0.7224], ["Si", 0.1567, 0.9331, 0.8799], ["O", 0.4682, 0.331, 0.9004], ["O", 0.7298, 0.7497, 0.9232], ["O", 0.1689, 0.9851, 0.6781], ["N", 0.006, 0.5306, 0.9595], ["O", 0.3024, 0.9744, 0.7225], ["O", 0.7201, 0.5844, 0.6258], ["Si", 0.6611, 0.9745, 0.8528], ["Zr", 0.8996, 0.5848, 0.7239], ["O", 0.8815, 0.2151, 0.6254], ["Si", 0.365, 0.9026, 0.8818], ["O", 0.0646, 0.7528, 0.7376], ["N", 0.1707, 0.3365, 0.629], ["Si", 0.7907, 0.252, 0.7452], ["O", 0.6157, 0.3002, 0.9663], ["N", 0.7167, 0.4965, 0.8111], ["N", 0.2059, 0.5137, 0.858], ["O", 0.1892, 0.8129, 0.6264], ["O", 0.2082, 0.334, 0.9], ["O", 0.7695, 0.5428, 0.9224], ["Si", 0.1215, 0.9668, 0.9408], ["Si", 0.6681, 0.8468, 0.9344], ["Zr", 0.3954, 0.3405, 0.7458], ["O", 0.0216, 0.0015, 0.9602], ["O", 0.4378, 0.5409, 0.8827], ["O", 0.9698, 0.7391, 0.6561], ["O", 0.416, 0.1846, 0.7652], ["N", 0.1251, 0.3139, 0.9541], ["O", 0.003, 0.5371, 0.9031], ["Si", 0.8636, 0.1242, 0.6947], ["O", 0.2972, 0.6257, 0.6258], ["Si", 0.6321, 0.1833, 0.9491], ["O", 0.4435, 0.6135, 0.8158], ["Zr", 0.1236, 0.4466, 0.7512], ["O", 0.375, 0.3684, 0.7884], ["Si", 0.5926, 0.1324, 0.7018], ["Zr", 0.5259, 0.0118, 0.7693], ["Si", 0.3433, 0.493, 0.7935], ["O", 0.1568, 0.2783, 0.743], ["O", 0.7221, 0.1568, 0.7727], ["O", 0.8595, 0.1769, 0.727], ["N", 0.2108, 0.5852, 0.723], ["Si", 0.3552, 0.7219, 0.931], ["O", 0.9961, 0.1191, 0.9121], ["O", 0.4571, 0.5147, 0.6295], ["Si", 0.2967, 0.4946, 0.6405], ["N", 0.2517, 0.1397, 0.9313], ["O", 0.7726, 0.5578, 0.7558], ["O", 0.7283, 0.9996, 0.9205], ["Si", 0.0146, 0.2068, 0.6418], ["O", 0.7386, 0.955, 0.6875], ["O", 0.788, 0.9812, 0.8712], ["N", 0.5246, 0.8274, 0.7758], ["O", 0.2521, 0.5734, 0.9146], ["Si", 0.5444, 0.7084, 0.7556], ["O", 0.3667, 0.3086, 0.8513]]}, "structure_after_r2scan": {"lattice_angstrom": [[9.567, 5.524, 0.0], [-9.567, 5.524, 0.0], [0.0, 0.0, 47.474]], "sites_fractional": [["Ga", 0.0026, 0.5014, 0.5907], ["Ga", 0.1661, 0.8297, 0.5901], ["Ga", 0.9969, 0.9989, 0.595], ["Ga", 0.1667, 0.3302, 0.5891], ["Ga", 0.3286, 0.6627, 0.5894], ["Ga", 0.3342, 0.1629, 0.5926], ["Ga", 0.494, 0.496, 0.5881], ["Ga", 0.6632, 0.8288, 0.5913], ["Ga", 0.4967, 0.9955, 0.5916], ["Ga", 0.6655, 0.3289, 0.5933], ["Ga", 0.8188, 0.656, 0.5918], ["Ga", 0.8341, 0.167, 0.5882], ["N", 0.1637, 0.6635, 0.5759], ["N", 0.3314, 0.9974, 0.5773], ["N", 0.1659, 0.1594, 0.5783], ["N", 0.3308, 0.4962, 0.5754], ["N", 0.4977, 0.8309, 0.5781], ["N", 0.5015, 0.3316, 0.5785], ["N", 0.6603, 0.6632, 0.5758], ["N", 0.8312, 0.9962, 0.5782], ["N", 0.6648, 0.165, 0.5776], ["N", 0.8306, 0.4947, 0.5789], ["N", 0.9919, 0.828, 0.5805], ["N", 0.0021, 0.3366, 0.5761], ["Ga", 0.1661, 0.666, 0.5356], ["Ga", 0.3333, 1.0, 0.5366], ["Ga", 0.1666, 0.1647, 0.537], ["Ga", 0.3329, 0.4996, 0.5352], ["Ga", 0.5001, 0.8335, 0.5367], ["Ga", 0.5005, 0.3326, 0.5367], ["Ga", 0.6661, 0.6667, 0.5356], ["Ga", 0.8335, 0.9988, 0.5368], ["Ga", 0.666, 0.1667, 0.5365], ["Ga", 0.8327, 0.4989, 0.537], ["Ga", 0.9985, 0.8332, 0.5377], ["Ga", 0.001, 0.3349, 0.5357], ["N", 0.0, 0.5, 0.5228], ["N", 0.1667, 0.8333, 0.5228], ["N", 0.0, 0.0, 0.5228], ["N", 0.1667, 0.3333, 0.5228], ["N", 0.3333, 0.6667, 0.5228], ["N", 0.3333, 0.1667, 0.5228], ["N", 0.5, 0.5, 0.5228], ["N", 0.6667, 0.8333, 0.5228], ["N", 0.5, 0.0, 0.5228], ["N", 0.6667, 0.3333, 0.5228], ["N", 0.8333, 0.6667, 0.5228], ["N", 0.8333, 0.1667, 0.5228], ["Ga", 0.0, 0.5, 0.4816], ["Ga", 0.1667, 0.8333, 0.4816], ["Ga", 0.0, 0.0, 0.4816], ["Ga", 0.1667, 0.3333, 0.4816], ["Ga", 0.3333, 0.6667, 0.4816], ["Ga", 0.3333, 0.1667, 0.4816], ["Ga", 0.5, 0.5, 0.4816], ["Ga", 0.6667, 0.8333, 0.4816], ["Ga", 0.5, 0.0, 0.4816], ["Ga", 0.6667, 0.3333, 0.4816], ["Ga", 0.8333, 0.6667, 0.4816], ["Ga", 0.8333, 0.1667, 0.4816], ["N", 0.1667, 0.6667, 0.4681], ["N", 0.3333, 1.0, 0.4681], ["N", 0.1667, 0.1667, 0.4681], ["N", 0.3333, 0.5, 0.4681], ["N", 0.5, 0.8333, 0.4681], ["N", 0.5, 0.3333, 0.4681], ["N", 0.6667, 0.6667, 0.4681], ["N", 0.8333, 1.0, 0.4681], ["N", 0.6667, 0.1667, 0.4681], ["N", 0.8333, 0.5, 0.4681], ["N", 0.0, 0.8333, 0.4681], ["N", 1.0, 0.3333, 0.4681], ["Ga", 0.1667, 0.6667, 0.4269], ["Ga", 0.3333, 1.0, 0.4269], ["Ga", 0.1667, 0.1667, 0.4269], ["Ga", 0.3333, 0.5, 0.4269], ["Ga", 0.5, 0.8333, 0.4269], ["Ga", 0.5, 0.3333, 0.4269], ["Ga", 0.6667, 0.6667, 0.4269], ["Ga", 0.8333, 1.0, 0.4269], ["Ga", 0.6667, 0.1667, 0.4269], ["Ga", 0.8333, 0.5, 0.4269], ["Ga", 0.0, 0.8333, 0.4269], ["Ga", 1.0, 0.3333, 0.4269], ["N", 0.0, 0.5, 0.4134], ["N", 0.1667, 0.8333, 0.4134], ["N", 0.0, 0.0, 0.4134], ["N", 0.1667, 0.3333, 0.4134], ["N", 0.3333, 0.6667, 0.4134], ["N", 0.3333, 0.1667, 0.4134], ["N", 0.5, 0.5, 0.4134], ["N", 0.6667, 0.8333, 0.4134], ["N", 0.5, 0.0, 0.4134], ["N", 0.6667, 0.3333, 0.4134], ["N", 0.8333, 0.6667, 0.4134], ["N", 0.8333, 0.1667, 0.4134], ["Ga", 0.0, 0.5, 0.3722], ["Ga", 0.1667, 0.8333, 0.3722], ["Ga", 0.0, 0.0, 0.3722], ["Ga", 0.1667, 0.3333, 0.3722], ["Ga", 0.3333, 0.6667, 0.3722], ["Ga", 0.3333, 0.1667, 0.3722], ["Ga", 0.5, 0.5, 0.3722], ["Ga", 0.6667, 0.8333, 0.3722], ["Ga", 0.5, 0.0, 0.3722], ["Ga", 0.6667, 0.3333, 0.3722], ["Ga", 0.8333, 0.6667, 0.3722], ["Ga", 0.8333, 0.1667, 0.3722], ["N", 0.1667, 0.6667, 0.3587], ["N", 0.3333, 1.0, 0.3587], ["N", 0.1667, 0.1667, 0.3587], ["N", 0.3333, 0.5, 0.3587], ["N", 0.5, 0.8333, 0.3587], ["N", 0.5, 0.3333, 0.3587], ["N", 0.6667, 0.6667, 0.3587], ["N", 0.8333, 1.0, 0.3587], ["N", 0.6667, 0.1667, 0.3587], ["N", 0.8333, 0.5, 0.3587], ["N", 0.0, 0.8333, 0.3587], ["N", 1.0, 0.3333, 0.3587], ["H", 0.3333, 1.0, 0.3372], ["H", 0.1667, 0.1667, 0.3372], ["H", 0.3333, 0.5, 0.3372], ["H", 0.5, 0.8333, 0.3372], ["H", 0.6667, 0.6667, 0.3372], ["H", 0.6667, 0.1667, 0.3372], ["H", 0.8333, 0.5, 0.3372], ["H", 0.0, 0.8333, 0.3372], ["H", 1.0, 0.3333, 0.3372], ["Ga", 0.0025, 0.5048, 0.9991], ["Ga", 0.1658, 0.8336, 0.9995], ["Ga", 0.0018, 0.9988, 0.9981], ["Ga", 0.165, 0.3312, 0.994], ["Ga", 0.3355, 0.67, 0.9995], ["Ga", 0.3377, 0.1713, 0.0052], ["Ga", 0.5105, 0.5087, 0.9975], ["Ga", 0.6675, 0.8363, 0.0034], ["Ga", 0.5049, 0.9991, 0.0024], ["Ga", 0.6654, 0.3343, 0.0024], ["Ga", 0.8359, 0.6702, 0.0028], ["Ga", 0.8314, 0.1739, 0.998], ["N", 0.1688, 0.6705, 0.0135], ["N", 0.335, 0.0015, 0.0129], ["N", 0.1679, 0.169, 0.012], ["N", 0.3349, 0.4985, 0.0101], ["N", 0.4985, 0.8319, 0.0155], ["N", 0.5001, 0.3399, 0.0145], ["N", 0.6695, 0.6689, 0.0152], ["N", 0.8393, 0.0091, 0.0117], ["N", 0.6703, 0.1692, 0.0154], ["N", 0.8343, 0.5006, 0.014], ["N", 0.0032, 0.8372, 0.0144], ["N", 0.0028, 0.3353, 0.0116], ["Ga", 0.1669, 0.667, 0.0544], ["Ga", 0.3331, 0.9988, 0.055], ["Ga", 0.1652, 0.1677, 0.0541], ["Ga", 0.3333, 0.499, 0.0527], ["Ga", 0.499, 0.8322, 0.0556], ["Ga", 0.501, 0.3359, 0.0554], ["Ga", 0.6663, 0.6659, 0.0553], ["Ga", 0.835, 0.0027, 0.0539], ["Ga", 0.6683, 0.167, 0.0554], ["Ga", 0.8343, 0.5001, 0.0548], ["Ga", 0.0006, 0.8342, 0.0549], ["Ga", 0.0005, 0.3334, 0.0533], ["N", 0.0, 0.5, 0.0682], ["N", 0.1667, 0.8333, 0.0682], ["N", 0.0, 0.0, 0.0682], ["N", 0.1667, 0.3333, 0.0682], ["N", 0.3333, 0.6667, 0.0682], ["N", 0.3333, 0.1667, 0.0682], ["N", 0.5, 0.5, 0.0682], ["N", 0.6667, 0.8333, 0.0682], ["N", 0.5, 0.0, 0.0682], ["N", 0.6667, 0.3333, 0.0682], ["N", 0.8333, 0.6667, 0.0682], ["N", 0.8333, 0.1667, 0.0682], ["Ga", 0.0, 0.5, 0.1094], ["Ga", 0.1667, 0.8333, 0.1094], ["Ga", 0.0, 0.0, 0.1094], ["Ga", 0.1667, 0.3333, 0.1094], ["Ga", 0.3333, 0.6667, 0.1094], ["Ga", 0.3333, 0.1667, 0.1094], ["Ga", 0.5, 0.5, 0.1094], ["Ga", 0.6667, 0.8333, 0.1094], ["Ga", 0.5, 0.0, 0.1094], ["Ga", 0.6667, 0.3333, 0.1094], ["Ga", 0.8333, 0.6667, 0.1094], ["Ga", 0.8333, 0.1667, 0.1094], ["N", 0.1667, 0.6667, 0.1229], ["N", 0.3333, 1.0, 0.1229], ["N", 0.1667, 0.1667, 0.1229], ["N", 0.3333, 0.5, 0.1229], ["N", 0.5, 0.8333, 0.1229], ["N", 0.5, 0.3333, 0.1229], ["N", 0.6667, 0.6667, 0.1229], ["N", 0.8333, 1.0, 0.1229], ["N", 0.6667, 0.1667, 0.1229], ["N", 0.8333, 0.5, 0.1229], ["N", 0.0, 0.8333, 0.1229], ["N", 1.0, 0.3333, 0.1229], ["Ga", 0.1667, 0.6667, 0.1641], ["Ga", 0.3333, 1.0, 0.1641], ["Ga", 0.1667, 0.1667, 0.1641], ["Ga", 0.3333, 0.5, 0.1641], ["Ga", 0.5, 0.8333, 0.1641], ["Ga", 0.5, 0.3333, 0.1641], ["Ga", 0.6667, 0.6667, 0.1641], ["Ga", 0.8333, 1.0, 0.1641], ["Ga", 0.6667, 0.1667, 0.1641], ["Ga", 0.8333, 0.5, 0.1641], ["Ga", 0.0, 0.8333, 0.1641], ["Ga", 1.0, 0.3333, 0.1641], ["N", 0.0, 0.5, 0.1776], ["N", 0.1667, 0.8333, 0.1776], ["N", 0.0, 0.0, 0.1776], ["N", 0.1667, 0.3333, 0.1776], ["N", 0.3333, 0.6667, 0.1776], ["N", 0.3333, 0.1667, 0.1776], ["N", 0.5, 0.5, 0.1776], ["N", 0.6667, 0.8333, 0.1776], ["N", 0.5, 0.0, 0.1776], ["N", 0.6667, 0.3333, 0.1776], ["N", 0.8333, 0.6667, 0.1776], ["N", 0.8333, 0.1667, 0.1776], ["Ga", 0.0, 0.5, 0.2188], ["Ga", 0.1667, 0.8333, 0.2188], ["Ga", 0.0, 0.0, 0.2188], ["Ga", 0.1667, 0.3333, 0.2188], ["Ga", 0.3333, 0.6667, 0.2188], ["Ga", 0.3333, 0.1667, 0.2188], ["Ga", 0.5, 0.5, 0.2188], ["Ga", 0.6667, 0.8333, 0.2188], ["Ga", 0.5, 0.0, 0.2188], ["Ga", 0.6667, 0.3333, 0.2188], ["Ga", 0.8333, 0.6667, 0.2188], ["Ga", 0.8333, 0.1667, 0.2188], ["N", 0.1667, 0.6667, 0.2323], ["N", 0.3333, 1.0, 0.2323], ["N", 0.1667, 0.1667, 0.2323], ["N", 0.3333, 0.5, 0.2323], ["N", 0.5, 0.8333, 0.2323], ["N", 0.5, 0.3333, 0.2323], ["N", 0.6667, 0.6667, 0.2323], ["N", 0.8333, 1.0, 0.2323], ["N", 0.6667, 0.1667, 0.2323], ["N", 0.8333, 0.5, 0.2323], ["N", 0.0, 0.8333, 0.2323], ["N", 1.0, 0.3333, 0.2323], ["H", 0.3333, 1.0, 0.2538], ["H", 0.1667, 0.1667, 0.2538], ["H", 0.3333, 0.5, 0.2538], ["H", 0.5, 0.8333, 0.2538], ["H", 0.6667, 0.6667, 0.2538], ["H", 0.6667, 0.1667, 0.2538], ["H", 0.8333, 0.5, 0.2538], ["H", 0.0, 0.8333, 0.2538], ["H", 1.0, 0.3333, 0.2538], ["O", 0.7259, 0.1537, 0.6819], ["N", 0.2079, 0.8037, 0.8651], ["Si", 0.2824, 0.4728, 0.8873], ["Si", 0.8204, 0.2544, 0.8567], ["O", 0.8028, 0.2163, 0.9565], ["O", 0.1663, 0.6624, 0.6746], ["O", 0.6111, 0.6289, 0.6739], ["O", 0.6632, 0.2858, 0.6349], ["Si", 0.1137, 0.3736, 0.8313], ["O", 0.2545, 0.915, 0.7738], ["O", 0.3948, 0.5404, 0.7601], ["Zr", 0.9749, 0.6459, 0.9323], ["O", 0.9083, 0.5931, 0.8548], ["O", 0.8153, 0.6838, 0.7068], ["O", 0.8697, 0.4504, 0.6898], ["N", 0.2895, 0.1943, 0.7112], ["O", 0.647, 0.8386, 0.8315], ["N", 0.9766, 0.24, 0.6734], ["O", 0.4638, 0.0405, 0.8039], ["O", 0.435, 0.7681, 0.6872], ["Si", 0.7521, 0.4728, 0.8454], ["O", 0.5438, 0.011, 0.9653], ["Si", 0.2758, 0.6271, 0.691], ["O", 0.5455, 0.1436, 0.922], ["Si", 0.313, 0.0705, 0.6952], ["O", 0.5631, 0.9749, 0.7204], ["O", 0.3854, 0.1738, 0.6299], ["O", 0.9942, 0.5223, 0.6319], ["O", 0.3336, 0.8209, 0.9144], ["O", 0.6545, 0.7862, 0.6292], ["O", 0.6499, 0.8084, 0.9669], ["O", 0.5146, 0.7509, 0.9191], ["Zr", 0.9798, 0.9031, 0.6685], ["Si", 0.4822, 0.4022, 0.8727], ["O", 0.8589, 0.2126, 0.8902], ["O", 0.149, 0.8405, 0.9604], ["O", 0.3456, 0.0287, 0.8887], ["O", 0.1393, 0.0284, 0.8621], ["N", 0.0694, 0.8554, 0.9108], ["O", 0.7233, 0.3244, 0.8601], ["O", 0.1187, 0.2254, 0.8344], ["O", 0.5069, 0.0142, 0.6299], ["N", 0.6577, 0.6745, 0.7824], ["N", 0.4745, 0.124, 0.6803], ["Si", 0.7061, 0.5974, 0.9425], ["Si", 0.3426, 0.0678, 0.7909], ["N", 0.1763, 0.4367, 0.7972], ["O", 0.328, 0.6892, 0.9621], ["Si", 0.648, 0.6239, 0.7066], ["O", 0.8454, 0.6723, 0.9642], ["O", 0.6346, 0.4964, 0.8606], ["Si", 0.1576, 0.2119, 0.9278], ["O", 0.9882, 0.0515, 0.7029], ["Zr", 0.8585, 0.3381, 0.6574], ["Si", 0.1759, 0.8981, 0.7437], ["Si", 0.5767, 0.7348, 0.8062], ["O", 0.6582, 0.2329, 0.728], ["Si", 0.503, 0.1456, 0.6433], ["Zr", 0.9986, 0.372, 0.9353], ["O", 0.5528, 0.4735, 0.7217], ["Si", 0.1251, 0.1249, 0.7244], ["O", 0.2443, 0.0892, 0.8123], ["Si", 0.723, 0.5629, 0.7855], ["O", 0.9184, 0.3984, 0.7491], ["O", 0.0984, 0.9914, 0.7443], ["O", 0.5079, 0.9063, 0.8692], ["N", 0.9927, 0.0295, 0.6356], ["Si", 0.219, 0.1609, 0.8402], ["Si", 0.4117, 0.16, 0.9132], ["Zr", 0.0715, 0.5757, 0.8643], ["Si", 0.8549, 0.066, 0.9005], ["O", 0.5628, 0.5154, 0.9601], ["O", 0.2947, 0.5062, 0.6743], ["Si", 0.6218, 0.6352, 0.6402], ["N", 0.9614, 0.3665, 0.839], ["O", 0.7241, 0.1019, 0.8421], ["Si", 0.5829, 0.8505, 0.703], ["Si", 0.087, 0.6822, 0.6479], ["N", 0.6024, 0.7354, 0.724], ["Si", 0.1584, 0.9152, 0.8803], ["O", 0.4757, 0.3119, 0.9001], ["O", 0.7289, 0.7297, 0.9232], ["O", 0.1774, 0.9829, 0.6756], ["N", 0.0089, 0.5161, 0.9597], ["O", 0.3014, 0.9601, 0.7203], ["O", 0.7276, 0.5909, 0.6265], ["Si", 0.6604, 0.9483, 0.8552], ["Zr", 0.9005, 0.5708, 0.7239], ["O", 0.8852, 0.2066, 0.6254], ["Si", 0.3636, 0.8827, 0.8827], ["O", 0.0671, 0.7382, 0.7375], ["N", 0.1729, 0.329, 0.629], ["Si", 0.7922, 0.2385, 0.7452], ["O", 0.6119, 0.2856, 0.9663], ["N", 0.7344, 0.4771, 0.8108], ["N", 0.2072, 0.4899, 0.8583], ["O", 0.1879, 0.803, 0.6269], ["O", 0.2188, 0.3169, 0.9007], ["O", 0.7718, 0.5239, 0.9229], ["Si", 0.1249, 0.9525, 0.9411], ["Si", 0.6643, 0.8243, 0.9341], ["Zr", 0.3971, 0.3287, 0.7457], ["O", 0.0253, 0.9899, 0.9601], ["O", 0.4435, 0.5193, 0.882], ["O", 0.9736, 0.7276, 0.6582], ["O", 0.4189, 0.173, 0.7643], ["N", 0.1261, 0.2994, 0.9543], ["O", 0.0081, 0.519, 0.9043], ["Si", 0.8642, 0.1103, 0.6948], ["O", 0.2992, 0.6176, 0.6264], ["Si", 0.6298, 0.1641, 0.9517], ["O", 0.4425, 0.5919, 0.817], ["Zr", 0.1244, 0.4312, 0.7517], ["O", 0.3756, 0.3508, 0.7886], ["Si", 0.5955, 0.1215, 0.7018], ["Zr", 0.529, 0.9895, 0.7702], ["Si", 0.343, 0.4743, 0.7941], ["O", 0.1558, 0.2623, 0.7434], ["O", 0.7226, 0.1417, 0.7725], ["O", 0.8613, 0.1628, 0.7272], ["N", 0.2112, 0.5697, 0.7235], ["Si", 0.361, 0.7052, 0.9297], ["O", 0.0063, 0.1035, 0.9118], ["O", 0.4604, 0.5088, 0.6297], ["Si", 0.2994, 0.4863, 0.6408], ["N", 0.2602, 0.1249, 0.9325], ["O", 0.7697, 0.538, 0.7554], ["O", 0.7477, 0.9891, 0.9261], ["Si", 0.0177, 0.197, 0.6419], ["O", 0.7389, 0.9413, 0.6883], ["O", 0.7819, 0.9539, 0.8753], ["N", 0.5316, 0.8097, 0.7783], ["O", 0.2589, 0.5561, 0.9137], ["Si", 0.5489, 0.6917, 0.7572], ["O", 0.3694, 0.2846, 0.851]]}, "definitions": "The barrier for holes is the channel's valence edge less the insulator's, and that for electrons is the insulator's conduction edge less the channel's. By our own rule, the glass's valence edge passes over one filled level for every 20 anions, which in oxides usually puts it 0.2 to 0.7 eV under the highest, and with nitrogen can put it further. Its conduction edge passes over up to as many empty levels that are spread over fewer than ten atoms.", "run_times": ["r²SCAN and HSE06 on the channel's crystal (4 atoms): 11 s on 16 vCPUs (Intel Xeon).", "melt, quench and vibrations of the glass with PET-MAD, 6 runs (113 atoms): 1,919 to 2,531 s each on 4 vCPUs (AMD EPYC).", "r²SCAN relaxation of the glass in the DFT code, 6 runs (113 atoms): 293 to 877 s each on 16 vCPUs (Intel Xeon).", "levels of the glass in the DFT code, once with HSE06 and twice with dielectric-dependent PBE0, 6 runs (113 atoms): 265 to 465 s each on 16 vCPUs (Intel Xeon).", "melt and quench of the insulator on the channel with PET-MAD, 10 runs (303 atoms): 1,390 to 2,240 s each on 16 vCPUs (AMD EPYC).", "r²SCAN relaxation of the stack in the DFT code, 10 runs (393 atoms): 470 to 1,534 s each on 16 vCPUs (Intel Xeon)."]}